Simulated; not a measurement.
{"reaction": "TiCp2Me2 → TiCpMe2 + Cp", "what": "Loss of Cp from bis(cyclopentadienyl)dimethyltitanium as a radical, in the gas", "ligands": {"Cp": "cyclopentadienyl", "Me": "methyl"}, "about": "Each species is calculated as one uncharged molecule in vacuum, in its lowest form found, whatever its form in a real solid, liquid or vapour. Molecules are chosen to fill series, and some have never been made.", "series": ["Loss of Cp from MCp2Me2 as a radical, in the gas"], "method": {"program": "The DFT code, in Gaussian basis sets, with all electrons and scalar relativity (X2C).", "structures": "Shapes, conformers and spins were searched with the learned potential OrbMol-v2. The lowest few of each spin were then relaxed in PBE0-D3(BJ), which also gave the harmonic vibrations. That used x2c-TZVPPall on C and H, and the energies' basis on other atoms.", "energies": "Single points on those structures, each with a search for lower electronic states, in x2c-TZVPPall (quadruple zeta from K on) with added diffuse functions, and with no counterpoise correction. Open shells are unrestricted, and so is a singlet where that lowers it. Each species has the spin that is lowest in ωB97M-V, which is the main method. ωB97M(2) is a double hybrid. Its second-order term can fail badly for a partly filled d shell, above all in the first row.", "CCSD(T)": "On restricted Hartree–Fock orbitals, in x2c-TZVPPall, plus MP2's change on going to x2c-QZVPPall with added diffuse functions. Hf to Hg instead have cc-pwCVTZ-PP and cc-pwCVQZ-PP, with core potentials. The valence is correlated, with any shells just under it, and the rest is frozen. It isn't extrapolated to a complete basis.", "thermal_terms": "An ideal gas at 1 bar, of rigid rotors with PBE0-D3(BJ)'s unscaled harmonic vibrations. The entropy of modes under about 100 cm⁻¹ is damped by Grimme's formula. Only one conformer counts, so entropies and free energies of floppy molecules are rough. All the methods share these terms, and the spin–orbit shift.", "charges_and_bond_orders": "Intrinsic charges and spin populations come from the DFT code's own form of intrinsic atomic orbitals, and bond orders are Wiberg–Mayer indices in similar orbitals.", "spin_orbit_coupling": "Only degenerate radicals' first-order lowering is counted, from their PBE0 orbitals, or for a free atom from the DFT code's built-in PBE atom."}, "check_against_measurements": "This reaction counts as unchecked, as the check had too few cases like it. On 30 measured transition metals' bond enthalpies (nearly all to F, Cl or methyl, and none of them to Zr or Hf), ωB97M-V is off by a mean of 18 kJ/mol (4.8%), and passes the marks that were set beforehand.", "check_of_the_search": "Of 139 random reactions that were searched again, with 2.5 times the effort and other random starts, 0 of 263 species and 2 of 32 saddles came out over 4 kJ/mol lower. The largest fall in a barrier was 41 kJ/mol (13%). The reaction enthalpies moved by a mean of 0.1 kJ/mol (0.04%). That leaves out 1 whose repeat hadn't ended.", "doubts": ["Some of these results are doubtful; see the notes after them."], "products_less_reactants": {"enthalpy_at_298_K_kJ_per_mol": {"ωB97M-V": 307.5, "PBE0-D3(BJ)": 310.0, "r²SCAN-D4": 320.8, "ωB97M(2)": 351.1, "CCSD(T)": 348.3}, "agreement": "The 5 values agree on its sign. They span 44 kJ/mol, or 14% of ωB97M-V's.", "its_parts_kJ_per_mol": {"ωB97M-V electronic energy": 330.8, "spin–orbit shift": 0.0, "PBE0-D3(BJ) zero-point energy": -32.8, "heating to 298 K": 9.5}, "PBE0-D3(BJ)_entropy_at_298_K_J_per_mol_K": 259, "ωB97M-V_Gibbs_energy_at_1_bar_kJ_per_mol": {"298 K": 230, "500 K": 181, "700 K": 133}, "D3(BJ)_dispersion's_part_of_PBE0's_value_kJ_per_mol": 31.9}, "the_broken_bond_in_PBE0-D3(BJ)": {"ligand": "Cp", "binds": "by 5 of its 5 possible donor atoms", "distances_Å": {"Ti–C": [2.365, 2.377, 2.396, 2.401, 2.41]}, "sum_of_those_bonds'_orders": 1.2, "ligand's_intrinsic_charge_e": -0.28, "ligand's_Bader_charge_e": -0.44, "electronic_energy_to_part_the_unrelaxed_fragments_kJ_per_mol": 418, "their_relaxation_afterwards_kJ_per_mol": {"the rest": -68, "the ligand": -16}}, "ceilings_on_the_rate": {"method": "A rough ceiling, as no path was searched: the equilibrium constant, times the rate at which the two products would rejoin if every collision of hard spheres 5 Å across did so, and at most kT/h. A barrier to rejoining, a change of spin or the need to line up makes the real rate lower, perhaps by powers of ten. It's the forward rate alone, in the high-pressure limit, so a small molecule at a reactor's pressure can be far slower, and a surface far faster. The rates aren't checked against measurements, and an error of 10 kJ/mol changes one 8-fold at 300 °C. The methods share their entropies, whose error can be tenfold too, and isn't in the spread.", "200 °C": {"log10_of_the_rate_per_s": {"PBE0-D3(BJ)": -11.2, "r²SCAN-D4": -12.4, "ωB97M(2)": -15.7, "CCSD(T)": -15.4}, "spread_across_methods_in_powers_of_ten": 4.8, "in_ωB97M-V": {"set_by": "the products' parting", "ΔH_kJ_per_mol": 309, "log10_of_the_prefactor_of_exp(−ΔH/RT)_per_s": 23.1}}, "300 °C": {"log10_of_the_rate_per_s": {"PBE0-D3(BJ)": -5.4, "r²SCAN-D4": -6.4, "ωB97M(2)": -9.1, "CCSD(T)": -8.9}, "spread_across_methods_in_powers_of_ten": 4.0, "in_ωB97M-V": {"set_by": "the products' parting", "ΔH_kJ_per_mol": 309, "log10_of_the_prefactor_of_exp(−ΔH/RT)_per_s": 23.0}}, "400 °C": {"log10_of_the_rate_per_s": {"PBE0-D3(BJ)": -1.3, "r²SCAN-D4": -2.2, "ωB97M(2)": -4.5, "CCSD(T)": -4.3}, "spread_across_methods_in_powers_of_ten": 3.4, "in_ωB97M-V": {"set_by": "the products' parting", "ΔH_kJ_per_mol": 308, "log10_of_the_prefactor_of_exp(−ΔH/RT)_per_s": 22.8}}}, "species": [{"species": "TiCp2Me2", "name": "bis(cyclopentadienyl)dimethyltitanium", "formula": "C12H16Ti", "spin": "singlet", "starts_relaxed": {"by the learned potential": 32, "by DFT, until clearly higher": 1}, "in_PBE0-D3(BJ)": {"bonds_to_the_centre": [{"ligand": "Cp", "count": 2, "binds": "by 5 of its 5 possible donor atoms", "distances_Å": {"Ti–C": [2.365, 2.377, 2.396, 2.401, 2.41]}, "sum_of_those_bonds'_orders": 1.2, "ligand's_intrinsic_charge_e": -0.28}, {"ligand": "Me", "count": 2, "distances_Å": {"Ti–C": 2.148}, "bond_order": 0.8, "relaxed_force_constant_N_per_m": 155, "ligand's_intrinsic_charge_e": -0.35}], "angles_degrees": {"C–Ti–C": [92], "C–Ti–Cp": [105, 106], "Cp–Ti–Cp": [135]}, "centre's_charge_e": {"intrinsic": 1.25, "Bader": 1.82}, "dipole_moment_D": 1.71, "highest_filled_level_eV": -6.64, "orbital_gap_eV": 5.25, "zero_point_energy_kJ_per_mol": 635.1, "entropy_at_298_K_J_per_mol_K": 463, "strongest_harmonic_infrared_bands_[cm⁻¹,km/mol]": [[836, 298], [1048, 38], [3027, 48], [3111, 31], [3129, 55]], "atoms_Å": "Ti 0.000 0.000 0.000; C 2.167 -1.033 0.050; C 1.310 -1.856 -0.700; C 0.302 -2.339 0.166; C 0.554 -1.825 1.451; C 1.698 -1.013 1.378; H 3.016 -0.487 -0.329; H 1.402 -2.078 -1.750; H -0.505 -3.001 -0.103; H -0.042 -2.000 2.331; H 2.116 -0.437 2.187; C -2.225 0.127 -0.894; C -1.474 -0.725 -1.720; C -0.451 0.043 -2.321; C -0.589 1.371 -1.875; C -1.677 1.420 -0.989; H -3.057 -0.163 -0.271; H -1.644 -1.779 -1.867; H 0.293 -0.317 -3.014; H 0.046 2.199 -2.144; H -2.006 2.288 -0.441; C -1.099 0.434 1.794; H -0.414 0.478 2.644; H -1.600 1.400 1.703; H -1.861 -0.319 2.014; C 1.241 1.737 0.239; H 0.617 2.633 0.272; H 1.805 1.672 1.171; H 1.959 1.858 -0.578"}}, {"species": "TiCpMe2", "name": "(cyclopentadienyl)dimethyltitanium", "formula": "C7H11Ti", "spin": "doublet", "⟨S²⟩_in_ωB97M-V": 0.754, "starts_relaxed": {"by the learned potential": 24, "by DFT, until clearly higher": 1}, "in_PBE0-D3(BJ)": {"bonds_to_the_centre": [{"ligand": "Cp", "count": 1, "binds": "by 5 of its 5 possible donor atoms", "distances_Å": {"Ti–C": [2.342, 2.354, 2.356, 2.391, 2.393]}, "sum_of_those_bonds'_orders": 1.1, "ligand's_intrinsic_charge_e": -0.39}, {"ligand": "Me", "count": 2, "distances_Å": {"Ti–C": 2.103}, "bond_order": 0.79, "relaxed_force_constant_N_per_m": 163, "ligand's_intrinsic_charge_e": -0.45}], "angles_degrees": {"C–Ti–C": [115], "C–Ti–Cp": [122, 124]}, "centre's_charge_e": {"intrinsic": 1.29, "Bader": 1.7}, "centre's_intrinsic_spin_population": 1.05, "dipole_moment_D": 1.05, "highest_filled_level_eV": -5.54, "orbital_gap_eV": 3.97, "zero_point_energy_kJ_per_mol": 396.9, "entropy_at_298_K_J_per_mol_K": 436, "strongest_harmonic_infrared_bands_[cm⁻¹,km/mol]": [[526, 88], [574, 60], [816, 124], [1040, 32], [1141, 43]], "atoms_Å": "Ti 0.000 0.000 0.000; C 1.067 1.228 -1.752; C 1.981 0.282 -1.240; C 2.254 0.627 0.102; C 1.493 1.774 0.422; C 0.767 2.146 -0.729; H 0.640 1.224 -2.743; H 2.404 -0.551 -1.782; H 2.903 0.089 0.776; H 1.476 2.281 1.375; H 0.070 2.966 -0.801; C -1.957 0.181 -0.748; H -2.226 0.967 -1.453; H -2.607 0.277 0.134; H -2.197 -0.787 -1.212; C 0.253 -1.521 1.437; H 0.532 -1.129 2.421; H 1.000 -2.275 1.165; H -0.714 -2.033 1.545"}}, {"species": "Cp", "name": "cyclopentadienyl radical", "formula": "C5H5", "smiles": "[CH]1C=CC=C1", "spin": "doublet", "⟨S²⟩_in_ωB97M-V": 0.767}], "notes_on_the_results": {"doubts": ["ωB97M-V's reaction energy is 41 kJ/mol below CCSD(T)'s 372 (both electronic), so the main value is unsure."]}, "run_times": ["search over shapes, conformers and spins, with the learned potential OrbMol-v2, 3 runs (10 to 29 atoms): 20 to 211 s each on 4 vCPUs (AMD EPYC).", "PBE0-D3(BJ) relaxations and vibrations, in the DFT code (29 atoms): 132 s on 16 vCPUs (AMD EPYC).", "single points in four functionals, with PBE0's charges and bond orders, in the DFT code (29 atoms): 183 s on 16 vCPUs (AMD EPYC).", "PBE0-D3(BJ) relaxations and vibrations, in the DFT code (19 atoms): 294 s on 8 vCPUs (AMD EPYC).", "single points in four functionals, with PBE0's charges and bond orders, in the DFT code (19 atoms): 383 s on 8 vCPUs (AMD EPYC).", "PBE0-D3(BJ) relaxations and vibrations, in the DFT code (10 atoms): 28 s on 4 vCPUs (AMD EPYC).", "single points in four functionals, with PBE0's charges and bond orders, in the DFT code (10 atoms): 54 s on 4 vCPUs (AMD EPYC).", "CCSD(T) in a triple-zeta basis, and MP2 in a quadruple-zeta one, in the DFT code (29 atoms): 60 s on one H200.", "CCSD(T) in a triple-zeta basis, and MP2 in a quadruple-zeta one, in the DFT code, in which at least one calculation stopped for want of memory (19 atoms): 405 s on 16 vCPUs (AMD EPYC).", "CCSD(T) in a triple-zeta basis, and MP2 in a quadruple-zeta one, in the DFT code (19 atoms): 2,251 s on 32 vCPUs (AMD EPYC).", "CCSD(T) in a triple-zeta basis, and MP2 in a quadruple-zeta one, in the DFT code (10 atoms): 66 s on 8 vCPUs (AMD EPYC).", "PBE0-D3(BJ) single points of the two unrelaxed fragments, in the DFT code (19 atoms): 24 s on 8 vCPUs (AMD EPYC)."]}